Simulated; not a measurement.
{"formula": "SnNb3S6", "space_group": "P6_3/mcm", "property": "Raman spectrum", "method": {"name": "harmonic modes at Γ, from force constants by perturbation theory in r²SCAN", "program": "The DFT code, with our own scripts for the modes and their symmetries", "known_error": "In our tests on 8 metals, half of 23 measured Raman lines were met within 2.1%, but three were 13 to 15% off."}, "notes": ["Only a few kinds of bond are examined in naming a mode's motion, so it may also stretch others.", "The lines' areas aren't calculated.", "The k-points can move a metal's low modes far: in our tests a denser mesh raised one by half in one metal, and made a large imaginary one real in another.", "The values leave out spin–orbit coupling."], "caution": "Some of these results are doubtful; see the notes after them.", "values": {"lines_allowed_by_symmetry": 11, "strongest_line_cm-1": null, "strongest_line_percent_of_area": null, "strongest_line_efficiency_1e-9_per_cm_per_sr": null, "total_efficiency_1e-9_per_cm_per_sr": null, "lines": [{"frequency_cm-1": 42, "symmetry": "E2g", "kinetic_energy_and_motion": "Nb 61%, S 39%"}, {"frequency_cm-1": 169, "symmetry": "E2g", "kinetic_energy_and_motion": "Nb 74%, S 26%"}, {"frequency_cm-1": 194, "symmetry": "E2g", "kinetic_energy_and_motion": "Nb 83%, S 17%"}, {"frequency_cm-1": 253, "symmetry": "E1g", "kinetic_energy_and_motion": "S 100%"}, {"frequency_cm-1": 282, "symmetry": "E1g", "kinetic_energy_and_motion": "S 100%; stretches Nb–S"}, {"frequency_cm-1": 310, "symmetry": "A1g", "kinetic_energy_and_motion": "S 100%"}, {"frequency_cm-1": 326, "symmetry": "E1g", "kinetic_energy_and_motion": "S 100%"}, {"frequency_cm-1": 332, "symmetry": "E2g", "kinetic_energy_and_motion": "S 75%, Nb 25%; stretches Nb–S"}, {"frequency_cm-1": 349, "symmetry": "E2g", "kinetic_energy_and_motion": "S 64%, Nb 36%; stretches Nb–S"}, {"frequency_cm-1": 363, "symmetry": "E2g", "kinetic_energy_and_motion": "S 79%, Nb 21%; stretches Nb–S"}, {"frequency_cm-1": 365, "symmetry": "A1g", "kinetic_energy_and_motion": "S 100%; stretches Nb–S"}], "optical_modes_by_where_symmetry_allows_them": {"Raman": "2A1g + 3E1g + 6E2g", "infrared": "4A2u + 6E1u", "neither Raman nor infrared": "2A1u + A2g + 2B1g + 3B1u + 4B2g + B2u + 4E2u"}}, "structure": {"cell": {"a": 5.827, "c": 14.479}, "sites": [["Sn", "2b", 0, 0, 0], ["Nb", "2a", 0, 0, 0.25], ["Nb", "4c", "1/3", "2/3", 0.25], ["S", "12k", 0.3347, 0, 0.1428]], "relaxed_in": "r²SCAN", "starting_structure": "a calculated one from the Materials Project"}, "ground_state": {"method": "r²SCAN", "program": "dft", "energy_above_hull_meV_per_atom": 0, "magnetic_order": "none"}, "notes_on_the_results": {"notes": ["In r²SCAN the crystal has no gap, so any laser would be in resonance.", "A separate calculation of its harmonic spectrum, by frozen waves, found no imaginary mode at its own wavevectors."]}, "run_times": {"this_property": ["r²SCAN DFPT Γ-point phonons with their ground state (20 atoms, 324 k-points): 37 min on 16 vCPUs (AMD EPYC)."]}}